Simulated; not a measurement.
{"formula": "Pd6InBi", "space_group": "P4/mmm", "property": "orbital make-up of the electronic states", "method": {"name": "r²SCAN, with Löwdin's projections of the states", "program": "our DFT code", "known_error": "In our tests on 61 crystals, our DFT code and VASP agreed within 0.05 eV on a centre and 1 point on a share nine times in ten, but another choice of orbitals often changes a share by 10 to 60% of itself, and typically moves a centre by 0.1 eV, or by 0.3 for an early metal's d and 0.7 for a metal's p."}, "notes": ["Our DFT code projects the states on free atoms' orbitals, made orthogonal by Löwdin's method, and our own script averages over energy, so counts and shares are approximate.", "A shell's centre is the mean energy of the middle 80% of its filled states, over all its element's atoms, and its marks are the means around their 10% and 90% points. Its count includes its share of the bonds, so a formally empty shell has one too.", "Energies are from the Fermi level, and states are counted down to −12 eV, or −17 for In 5s, In 5p, Bi 6s and Bi 6p. A shell may have gaps between its marks, so its centre is a mean and needn't be a level. Weight in a distant band can pull a mark far out, and the centre too.", "Densities of states are of both spins, and are converged to about 5%, except beside narrow peaks and in dips. Those at the Fermi level are averaged over about 0.1 eV, so beside a steep edge they take in its tail.", "The rest of the states lies in shells that aren't named, such as most elements' outer s, or in no orbital, as between the atoms. Most metals' empty p shells aren't projected on, so their neighbours' counts and shares take in part of that weight.", "These states are calculated without spin–orbit coupling, which would split Bi 6p and In 5p."], "values": {"filled_shells": {"Pd 4d": {"electrons_per_atom": 9.4, "centre_eV": -2.59, "lower_mark_eV": -4.4, "upper_mark_eV": -0.9}, "In 5s": {"electrons_per_atom": 1.2, "centre_eV": -5.86, "lower_mark_eV": -7.7, "upper_mark_eV": -0.7}, "In 5p": {"electrons_per_atom": 1.9, "centre_eV": -3.71, "lower_mark_eV": -5.7, "upper_mark_eV": -1.4}, "Bi 6s": {"electrons_per_atom": 1.7, "centre_eV": -11.2, "lower_mark_eV": -12.5, "upper_mark_eV": -2.1}, "Bi 6p": {"electrons_per_atom": 2.9, "centre_eV": -4.59, "lower_mark_eV": -6.0, "upper_mark_eV": -1.5}}, "states_at_the_fermi_level_per_eV_per_atom": 0.16, "mean_states_per_eV_per_atom_in_ranges_from_the_fermi_level": {"−1.5 to 0 eV": 1.16, "−0.3 to 0 eV": 0.47, "0 to 0.3 eV": 0.13, "0 to 1.5 eV": 0.35}, "shares_at_the_fermi_level_percent": {"Pd 4d": 62, "Bi 6p": 13, "In 5s": 8, "In 5p": 5, "the rest": 12}, "states_at_the_fermi_level_per_eV_per_atom_of_its_element": {"Pd 4d": 0.13, "In 5s": 0.098, "In 5p": 0.06, "Bi 6s": 0.003, "Bi 6p": 0.16}}, "structure": {"cell": {"a": 4.043, "c": 8.1}, "sites": [["Pd", "1a", 0, 0, 0], ["Pd", "1b", 0, 0, 0.5], ["Pd", "4i", 0, 0.5, 0.2443], ["In", "1c", 0.5, 0.5, 0], ["Bi", "1d", 0.5, 0.5, 0.5]], "relaxed_in": "r²SCAN", "starting_structure": "a calculated one from the Alexandria database"}, "ground_state": {"method": "r²SCAN", "program": "our DFT code", "energy_above_hull_meV_per_atom": 0, "magnetic_order": "none"}, "notes_on_the_results": {"notes": ["Within 1.5 eV of the Fermi level the density of states, per eV and atom and averaged over about 0.1 eV, is highest (2.00) at the lower end of that range. Within 1.5 eV of the Fermi level it is lowest (0.13) at +0.20 eV."]}, "run_times": {"this_property": ["Our DFT code, r²SCAN single point with density of states (8 atoms, 405 k-points, 2,048-point k-mesh for the density of states): 48 s on 4 vCPUs (AMD EPYC)."]}}